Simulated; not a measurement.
{"formula": "Zr5Ga", "space_group": "Cmmm", "property": "relaxed structure and formation energy", "method": {"name": "r²SCAN", "program": "dft", "known_error": "On alloys and other crystals with few anions or none in our tests, it missed measured formation enthalpies by 0.05 eV per atom and volumes by 1.5% on average. Its competing phases and elements may have used any of our builds. Put on one zero, their energies agreed within 0.13 meV per atom in nine of ten, but about one magnetic run in fifty ended in another state."}, "notes": ["A learned potential took the relaxation's first steps, and DFT finished it. No distortion of lower symmetry was looked for, except any that an order of spins or orbitals brings, so the crystal may be unstable against one.", "The hull is built from a list of measured and predicted phases of these elements, in the same method. Most of those were relaxed by a learned potential and then loosely by DFT, which in a few left the potential's cell as it was.", "In our tests the cohesive energies of 22 transition metals missed by 0.4 eV per atom on average, and a compound carries its elements' errors in proportion.", "The states at the Fermi level are averaged over about 0.1 eV.", "A label such as Zr1 counts that element's sites, in the structure's order.", "The formation energy is relative to ω-Zr (lower in r²SCAN than its usual form) and α-Ga.", "Our list of phases has no other structure of this formula, so none was compared."], "structure": {"cell": {"a": 4.389, "b": 13.462, "c": 4.371}, "sites": [["Zr", "2a", 0, 0, 0], ["Zr", "4i", 0, 0.3379, 0], ["Zr", "4j", 0, 0.1613, 0.5], ["Ga", "2c", 0.5, 0, 0.5]], "relaxed_in": "r²SCAN", "before_relaxation": {"source": "a calculated one from the Alexandria database", "space_group": "Cmmm", "cell": {"a": 4.407, "b": 13.486, "c": 4.373}, "sites": [["Zr", "2a", 0, 0, 0], ["Zr", "4i", 0, 0.3377, 0], ["Zr", "4j", 0, 0.1617, 0.5], ["Ga", "2c", 0.5, 0, 0.5]]}}, "values": {"formation_energy_eV_per_atom": -0.195, "energy_above_hull_meV_per_atom": 70, "cohesive_energy_eV_per_atom": 5.41, "band_gap_eV": 0.0, "states_at_fermi_level_per_eV_per_atom": 1.1, "unenhanced_sommerfeld_coefficient_mJ_per_K2_per_mol_of_atoms": 2.6, "density_g_per_cm3": 6.76, "volume_Å3_per_atom": 21.52, "magnetic_order": "none", "dimensions_of_bonding": 3, "is_polar": false, "nearest_neighbours_Å": {"Zr–Zr": 3.08, "Zr–Ga": 3.09}, "neighbours": {"Zr1": "8 Zr (4 at 3.08 and 4 at 3.10 Å) and 4 Ga at 3.10 Å [cuboctahedron]", "Zr2": "2 Ga at 3.09 Å and 10 Zr (6 at 3.10 and 4 at 3.23 Å) [cuboctahedron]", "Zr3": "10 Zr at 3.08 to 3.24 Å and 2 Ga at 3.09 Å [cuboctahedron]", "Ga": "12 Zr (8 at 3.09 and 4 at 3.10 Å) [cuboctahedron]"}, "lowest_mixture_of_other_formulas": [{"formula": "Zr2Ga", "space_group": "I4/mcm", "share_of_atoms": 0.5, "formation_energy_eV_per_atom": -0.53, "structure_is_from": "the Materials Project"}, {"formula": "Zr", "share_of_atoms": 0.5}], "energy_above_that_mixture_meV_per_atom": 70}, "notes_on_the_results": {"notes": ["The relaxed crystal is itself among the listed phases, one from Alexandria.", "No lower state came from starting with parallel or opposed spins."]}, "run_times": {"relaxation_and_ground_state": ["The learned potential PET-MAD, first guess at the structure, which DFT may not use (6 atoms): 13 s on 4 vCPUs (AMD EPYC).", "r²SCAN single point, 16 runs (6 atoms): from 6 s (240 k-points, light settings) to 23 s (240 k-points, spin-polarised, light settings) on 4 vCPUs (AMD EPYC), summing to 4.2 min.", "r²SCAN relaxation (6 atoms, 288 k-points, 7 steps): 24 s on 4 vCPUs (AMD EPYC).", "r²SCAN single point with band energies (6 atoms, 324 k-points, bands at 286 k-points): 8 s on 16 vCPUs (AMD EPYC).", "Together these used 21 vCPU-minutes."]}}